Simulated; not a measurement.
{"formula": "GeS2", "space_group": "Fdd2", "property": "band gap under pressure", "method": {"name": "r²SCAN+rVV10, from cells of slightly less and more volume with the shape and atoms relaxed, at 0 K", "program": "dft", "known_error": "In our tests of r²SCAN on nine mostly stiff crystals without moments, the gap's dE/d ln V was on average 1.0 eV from the measured one and its dE/dP 7 meV per GPa, though a soft crystal's error per GPa can be many times that."}, "notes": ["The remaining notes are on the crystal's structure and ground state.", "The gap in r²SCAN+rVV10 is typically 20 to 30% too narrow, by our tests."], "caution": "Some of these results are doubtful; see the notes after them.", "structure": {"cell": {"a": 11.762, "b": 22.525, "c": 6.885}, "sites": [["Ge", "8a", 0, 0, 0], ["Ge", "16b", 0.1243, 0.1124, 0.2664], ["S", "16b", 0.0497, 0.4258, 0.3032], ["S", "16b", 0.0595, 0.3716, 0.8174], ["S", "16b", 0.0907, 0.2712, 0.4115]], "relaxed_in": "r²SCAN+rVV10", "starting_structure": "a calculated one from the Materials Project"}, "values": {"gap_slope_with_pressure_meV_per_GPa": -5.9, "gap_slope_with_log_volume_eV": 0.12, "least_direct_gap_slope_with_log_volume_eV": 0.23, "hydrostatic_bulk_modulus_GPa": 20.3}, "measured": ["Measured on GeS2 (amorphous): bulk modulus 13.5 GPa."], "ground_state": {"method": "r²SCAN+rVV10", "program": "dft", "energy_above_hull_meV_per_atom": 6, "band_gap_eV": 2.72, "magnetic_order": "none"}, "notes_on_the_results": {"notes": ["With 2% less and more volume (steps of 0.02 in ln V), and the shape and atoms relaxed, the pressure changes by +0.45 and −0.36 GPa, which is a bulk modulus of 20.3 GPa. Each 1% of volume changes a by 0.06%, b by 0.19% and c by 0.75%.", "The r²SCAN+rVV10 gap changes by −2 meV when squeezed and by +3 meV when stretched, so dE/d ln V is 0.12 eV and dE/dP is −5.9 meV per GPa.", "The least direct gap changes by −5 meV when squeezed and by +5 meV when stretched, so its dE/d ln V is 0.23 eV and its dE/dP is −11.3 meV per GPa.", "A slope of under 1 eV in the volume is within the method's error, so even its sign is unsure.", "The remaining notes are on the crystal's structure and ground state.", "The crystal's relaxation began in space group P1 with 18 atoms in the primitive cell, and ended within 0.03 Å of the higher symmetry of space group Fdd2.", "The crystal lies 6 meV per atom above another structure of this formula, a measured one (COD 1528803) in space group I-42d."]}, "run_times": {"this_property": ["r²SCAN+rVV10 relaxation in a fixed cell, 11 runs (18 atoms, 108 k-points): from 27 s (1 step) to 74 s (6 steps) on 16 vCPUs (AMD EPYC), summing to 8.8 min.", "r²SCAN+rVV10 single point with band energies, 3 runs (18 atoms, bands at 60 k-points): from 18 s to 25 s (both of those: 24 k-points) on 16 vCPUs (AMD EPYC), summing to 62 s.", "Together these used 2.6 vCPU-hours."]}}